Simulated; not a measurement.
{"formula": "K4ZnAs2", "space_group": "R-3m", "property": "point defect", "of": {"defect": "As vacancy"}, "method": {"name": "HSE06 supercell at one k-point, with the atoms held where r²SCAN+rVV10 left them after a search in PBEsol, and corrected for its size", "program": "VASP 6.6.1, with our DFT code for the band gap and the permittivities, and pydefect 0.10.1 for the correction", "known_error": "Seven anion vacancies' levels were 0.5 eV from measured ones on average."}, "notes": ["Charges from +3 to −3 were calculated, in a supercell of 56 atoms whose images lie 11.4 Å apart. There, at one mean-value k-point, away from Γ, VASP relaxed 13 defect structures with PBEsol, and then, with r²SCAN+rVV10, the best at each charge that the defect held. A relaxation stops, often at its first step in the second functional, once it is predicted to gain under 4 meV more in the first or 8 meV in the second, and that gain is counted. One that runs out of steps may have up to 50 meV left. The size correction (after Kumagai and Oba) uses a static permittivity of 6.4 to 10.3 by axis.", "The remaining notes are on the crystal's structure and ground state.", "The gap in r²SCAN+rVV10 is typically 20 to 30% too narrow, by our tests."], "caution": "Some of these results are doubtful; see the notes after them.", "structure": {"cell": {"a": 5.69, "c": 26.706}, "sites": [["K", "6c", 0, 0, 0.2085], ["K", "6c", 0, 0, 0.3829], ["Zn", "3a", 0, 0, 0], ["As", "6c", 0, 0, 0.0854]], "relaxed_in": "r²SCAN+rVV10", "starting_structure": "a measured one from the Crystallography Open Database"}, "values": {"host_band_gap_eV": 1.43, "stable_charges": [1, 0], "further_charges_may_be_stable": true, "transition_levels": [{"charges": "+1/0", "above_valence_band_eV": null, "below_conduction_band_eV": null}]}, "ground_state": {"method": "r²SCAN+rVV10", "program": "our DFT code", "energy_above_hull_meV_per_atom": 0, "magnetic_order": "none"}, "notes_on_the_results": {"notes": ["VASP then ran HSE06 on two of the defect's structures and on the perfect cell, with the atoms held. Those are the states that were stable in r²SCAN or might become so, and the hybrid hasn't tested any other charge. The valence-band top is the perfect cell's highest level, moved by r²SCAN's step from its k-point to the true top, and the gap of 1.4 eV is HSE06's by our DFT code.", "As the Fermi level rises through the gap, the defect's charge goes from +1 to 0. (+1/0) isn't settled: at a charge of 0, the search for a trapped electron found only one that has at most a quarter of its orbital on any one atom, and whose depth this method can't give. It isn't known whether the defect can turn negative.", "Counting from the valence-band top, the study from r²SCAN+rVV10's energies, in the same gap, has (+1/0) not settled.", "At a charge of +1, its nearest Zn (at first 2.28 Å away) moves about 0.5 Å inwards.", "These further numbers aren't settled. By HSE06's own states, at +1 and 0, (+1/0) lies 0.21 eV inside the conduction band."]}, "run_times": {"this_property": ["Our DFT code, r²SCAN single point, 2 runs (7 atoms): 5 s (32 k-points) and 8 s (196 k-points) on 4 vCPUs (AMD EPYC).", "Our DFT code, r²SCAN single point with band energies, 3 runs (7 atoms, 32 k-points): from 6 s (bands at 12 k-points) to 10 s (bands at 47 k-points) on 4 vCPUs (AMD EPYC), summing to 23 s.", "Our DFT code, HSE06 single point (7 atoms, 64 k-points): 46 s on 16 vCPUs (AMD EPYC).", "Our DFT code, r²SCAN single point with band energies (7 atoms, 108 k-points, bands at 4 k-points): 6 s on 4 vCPUs (AMD EPYC).", "Our DFT code, r²SCAN DFPT Γ-point phonons, permittivity and Born charges with their ground state (7 atoms, 108 k-points, further k-points of its own for the field's response): 30 s on 16 vCPUs (AMD EPYC).", "pydefect, finite-size charge corrections, 18 runs: 2 to 4 s each on 4 vCPUs, summing to 42 s.", "Its runs, timed or not, include those on the perfect crystal, and the semilocal search for the defect's structures."]}}